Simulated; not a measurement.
{"formula": "YNbPt2Sn2", "space_group": "Pmn2_1", "property": "Seebeck coefficient against doping and temperature", "of": {"carriers": "electrons"}, "method": {"name": "Boltzmann equation at a constant relaxation time, on r²SCAN's bands with spin–orbit coupling", "program": "The DFT code and BoltzTraP2 26.3.1", "known_error": "In our tests on 18 doped crystals with gaps under 1 eV in r²SCAN, it missed 76 measured coefficients by 24 μV/K in the median, and nine in ten by under 100. Our checks add no k-points between the lines that a note describes, so a value can occasionally be off by several times what they show, above all where many bands cross near an edge, as in a supercell."}, "notes": ["In an intermetallic compound of a transition metal, HSE06 can make the gap far too wide.", "The undoped values hang on the gap, and the coefficient above all on the assumption that electrons and holes have the same relaxation time. At 300 K they hold only for a perfect crystal, since a real one's defects can outnumber so few carriers.", "Each mass is that of one parabolic band with as many electrons and the same conductivity or Seebeck coefficient. Those are of the electrons alone, and count the undoped crystal's own among them.", "The values without an axis are for grains of all orientations side by side.", "While one sign of carrier conducts, the coefficient depends on how the relaxation time changes with energy, and not on its length. The second set of values has scattering in proportion to the density of states, which in doped crystals missed measurements by more, nearly always falling short, and sometimes had the wrong sign.", "The highest power factor is sought among the dopings of 10¹⁷ to 10²¹ per cm³ that give the coefficient the carriers' own sign, and leave the Fermi level within 0.5 eV of the gap.", "Doping only moves the Fermi level in the static crystal's bands, which is crude at 10²¹ per cm³. Phonon drag and polarons are left out, and whether the crystal can be so doped or so heated isn't calculated.", "The remaining notes are on the crystal's structure and ground state.", "In an intermetallic compound, boride, carbide or silicide of a transition metal, the gap in r²SCAN can be too wide as well as too narrow."], "caution": "Some of these results are doubtful; see the notes after them.", "structure": {"cell": {"a": 4.521, "b": 9.077, "c": 6.426}, "sites": [["Y", "2a", 0, 0.1232, 0], ["Nb", "2a", 0, 0.6225, 0.0083], ["Pt", "2a", 0, 0.3892, 0.2689], ["Pt", "2a", 0, 0.8545, 0.2358], ["Sn", "2a", 0, 0.1292, 0.4931], ["Sn", "2a", 0, 0.6243, 0.5191]], "relaxed_in": "r²SCAN", "starting_structure": "a calculated one from the Open Quantum Materials Database"}, "values": {"net_doping_per_cm3": [1e+18, 1e+19, 1e+20, 1e+21], "seebeck_coefficient_microvolt_per_K": {"300 K": [-535, -339, -161, -46], "600 K": [-539, -438, -248, -95], "900 K": [-118, -351, -303, -135]}, "seebeck_coefficient_with_scattering_by_density_of_states_microvolt_per_K": {"300 K": [-470, -275, -100, -23], "600 K": [-483, -369, -182, -43], "900 K": [-88, -290, -233, -68]}, "seebeck_coefficient_by_axis_microvolt_per_K": {"a": {"300 K": [-543, -346, -167, -49], "600 K": [-486, -445, -256, -98], "900 K": [7, -290, -308, -137]}, "b": {"300 K": [-510, -313, -127, -5], "600 K": [-547, -389, -196, -66], "900 K": [-157, -342, -261, -125]}, "c": {"300 K": [-536, -340, -164, -46], "600 K": [-580, -442, -252, -95], "900 K": [-256, -406, -306, -134]}}, "conductivity_over_relaxation_time_1e18_per_ohm_m_s": {"300 K": [0.032, 0.32, 3.0, 21], "600 K": [0.031, 0.26, 2.5, 19], "900 K": [0.2, 0.3, 2.1, 17]}, "conductivity_over_relaxation_time_by_axis_1e18_per_ohm_m_s": {"a": {"300 K": [0.035, 0.35, 3.4, 26], "600 K": [0.037, 0.31, 3.0, 24], "900 K": [0.3, 0.39, 2.6, 22]}, "b": {"300 K": [0.012, 0.12, 1.0, 2.6], "600 K": [0.0083, 0.074, 0.65, 2.7], "900 K": [0.039, 0.064, 0.45, 2.7]}, "c": {"300 K": [0.048, 0.48, 4.5, 33], "600 K": [0.046, 0.41, 3.9, 31], "900 K": [0.26, 0.44, 3.3, 27]}}, "undoped_seebeck_coefficient_microvolt_per_K": {"300 K": -144, "600 K": -88, "900 K": -73}, "undoped_seebeck_coefficient_with_scattering_by_density_of_states_microvolt_per_K": {"300 K": -343, "600 K": -98, "900 K": -49}, "undoped_seebeck_coefficient_by_axis_microvolt_per_K": {"a": {"300 K": 265, "600 K": 107, "900 K": 53}, "b": {"300 K": -993, "600 K": -367, "900 K": -116}, "c": {"300 K": -496, "600 K": -284, "900 K": -219}}, "undoped_conductivity_over_relaxation_time_1e18_per_ohm_m_s": {"300 K": 1.2e-05, "600 K": 0.015, "900 K": 0.2}, "undoped_conductivity_over_relaxation_time_by_axis_1e18_per_ohm_m_s": {"a": {"300 K": 1.8e-05, "600 K": 0.023, "900 K": 0.3}, "b": {"300 K": 2.9e-06, "600 K": 0.003, "900 K": 0.038}, "c": {"300 K": 1.4e-05, "600 K": 0.019, "900 K": 0.25}}, "undoped_carriers_of_each_sign_per_cm3": {"300 K": 210000000000000.0, "600 K": 3.2e+17, "900 K": 5e+18}, "fermi_level_above_the_conduction_band_bottom_eV": {"300 K": [-0.09, -0.03, 0.04, 0.2], "600 K": [-0.25, -0.13, -0.01, 0.19], "900 K": [-0.31, -0.25, -0.08, 0.15]}, "conductivity_mass_in_electron_masses": {"300 K": [0.88, 0.89, 0.95, 1.4], "600 K": [1.1, 1.1, 1.1, 1.5], "900 K": [1.3, 1.3, 1.3, 1.6]}, "seebeck_mass_in_electron_masses": {"300 K": [1.4, 1.4, 1.5, 1.5], "600 K": [1.5, 1.5, 1.6, 1.7], "900 K": [1.6, 1.6, 1.6, 1.8]}, "highest_power_factor_over_relaxation_time_1e10_W_per_m_K2_s": {"300 K": 7.9, "600 K": 20, "900 K": 32}, "doping_at_that_power_factor_per_cm3": {"300 K": 2e+20, "600 K": 4e+20, "900 K": 7e+20}, "seebeck_coefficient_at_that_power_factor_microvolt_per_K": {"300 K": -130, "600 K": -150, "900 K": -154}, "gap_of_these_bands_eV": 0.64}, "ground_state": {"method": "r²SCAN", "program": "dft", "energy_above_hull_meV_per_atom": 0, "magnetic_order": "none"}, "notes_on_the_results": {"notes": ["The undoped crystal's own electrons and holes change the coefficient by 10 μV/K or more up to 10¹⁸ per cm³ at 600 K and up to 10¹⁹ at 900 K, and the second set's often at heavier doping and lower temperature too. Those values hang on the gap, and on giving electrons and holes the same relaxation time. HSE06 gives these bands a gap of 0.93 eV.", "The bands have a gap of 0.64 eV, against a gap of 0.68 eV without spin–orbit coupling.", "Within 0.3 eV of their bottom, the conduction bands have minima at the zone-boundary point k = (0.5, 0, 0) (one valley, shared by 2 bands) and at the zone-boundary point k = (0.5, 0, 0) (one valley, 0.29 eV higher). Here k is in the reciprocal axes of the conventional cell. Valleys with a barrier of under 15 meV between them count as one. Where two bands cross, the interpolation can make the crossing look like a valley.", "The sums count the calculated bands' states within 1.2 eV of the band edges, with BoltzTraP2's limit on the Fermi function's argument (fd._FD_XMAX) set to 60. For the second set, our script finds the mean squared velocity at each energy in bins of 0.005 meV, on up to eight randomly shifted k-meshes.", "BoltzTraP2 interpolated the bands from 729 k-points that symmetry leaves distinct, and misses further points near the edges by about 1 meV. The crystal's lattice planes lie up to 9.1 Å apart, so each k-point near a band edge was put on a line of 16 across the zone, at right angles to those planes. As a check, the sums were repeated with lines of half as many, and with a Fourier series that is smoother from one line to the next, each time with other random shifts. That changes the given tables of Seebeck coefficients and conductivities by 3% or less, with a coefficient's size taken as at least 86 μV/K and at most 500."]}, "run_times": {"this_property": ["r²SCAN+SOC single point with band energies, 3 runs (12 atoms, 80 k-points): from 37 s (bands at 36 k-points) to 79 s (bands at 101 k-points) on 16 vCPUs (AMD EPYC), summing to 3.1 min.", "r²SCAN+SOC single point with band energies, 3 runs (12 atoms, 80 k-points, bands at 176 k-points): 3.6 to 4.6 min each on 16 vCPUs (Intel Xeon), summing to 12 min.", "BoltzTraP2, band interpolation and Boltzmann transport, 3 runs (12 atoms, 28 bands): from 29 s (388 irreducible k-points) to 33 s (729 irreducible k-points) on 4 vCPUs (Intel Xeon), summing to 94 s.", "BoltzTraP2, band interpolation and search for valleys (12 atoms, 28 bands, 207 irreducible k-points): 4 s on 4 vCPUs (AMD EPYC).", "Together these used 4.2 vCPU-hours."]}}